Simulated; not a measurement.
{"formula": "MgWO4", "space_group": "Pbcn", "property": "band gap under pressure", "method": {"name": "r²SCAN, from cells of slightly less and more volume with the shape and atoms relaxed, at 0 K", "program": "dft", "known_error": "In our tests of r²SCAN on nine mostly stiff crystals without moments, the gap's dE/d ln V was on average 1.0 eV from the measured one and its dE/dP 7 meV per GPa, though a soft crystal's error per GPa can be many times that."}, "notes": ["The slopes leave out spin–orbit coupling, which can change them.", "The remaining notes are on the crystal's structure and ground state.", "In a wide-gap oxide of Ti, V, Nb, Ta, Mo or W, the gap in r²SCAN is typically 0 to 15% below the measured edge of absorption, by our tests."], "caution": "The crystal's structure or ground state is in some doubt; see the notes after the results.", "values": {"gap_slope_with_pressure_meV_per_GPa": -18.9, "gap_slope_with_log_volume_eV": 2.35, "least_direct_gap_slope_with_log_volume_eV": 2.73, "hydrostatic_bulk_modulus_GPa": 124}, "measured": ["Measured on MgWO4 (wolframite, P2/c): bulk modulus 160 GPa (powder, high-pressure x-ray diffraction).", "Measured on MgWO4 (P2/c): bulk modulus 144 GPa (single crystal, high-pressure single-crystal diffraction of Macavei and Schulz).", "Measured on MgWO4 (wolframite, P2/c): pressure slope of the gap 13 meV/GPa (single crystal, direct gap, approximate slope, up to 10 GPa, optical absorption)."], "structure": {"cell": {"a": 4.691, "b": 5.733, "c": 9.952}, "sites": [["Mg", "4a", 0, 0, 0], ["W", "4c", 0, 0.3546, 0.25], ["O", "8d", 0.1941, 0.2765, 0.0953], ["O", "8d", 0.2425, 0.0484, 0.3258]], "relaxed_in": "r²SCAN", "starting_structure": "a calculated one from the Alexandria database"}, "ground_state": {"method": "r²SCAN", "program": "dft", "energy_above_hull_meV_per_atom": 49, "band_gap_eV": 3.39, "band_gap_with_spin_orbit_eV": 3.31, "magnetic_order": "none"}, "notes_on_the_results": {"notes": ["With 2% less and more volume (steps of 0.02 in ln V), and the shape and atoms relaxed, the pressure changes by +2.65 and −2.32 GPa, which is a bulk modulus of 124 GPa. Each 1% of volume changes a by 0.36%, b by 0.39% and c by 0.25%.", "The r²SCAN gap changes by −45 meV when squeezed and by +48 meV when stretched, so dE/d ln V is 2.35 eV and dE/dP is −18.9 meV per GPa.", "The least direct gap changes by −53 meV when squeezed and by +56 meV when stretched, so its dE/d ln V is 2.73 eV and its dE/dP is −22.0 meV per GPa.", "The remaining notes are on the crystal's structure and ground state.", "The crystal lies 49 meV per atom above another structure of this formula, a measured one (COD 9013903) in space group P2/c."]}, "run_times": {"this_property": ["r²SCAN relaxation in a fixed cell, 6 runs (24 atoms, 144 k-points): from 12 s (2 steps) to 25 s (5 steps) on 16 vCPUs (AMD EPYC), summing to 1.8 min.", "r²SCAN single point with band energies, 3 runs (24 atoms, 36 k-points): from 12 s (bands at 75 k-points) to 14 s (bands at 83 k-points) on 16 vCPUs (AMD EPYC), summing to 39 s.", "Together these used 39 vCPU-minutes."]}}